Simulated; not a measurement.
{"formula": "Sr2Cr3As2O2", "space_group": "I4/mmm", "property": "surface energy and work function", "of": {"face": "(1 1 4)", "termination": "half a plane of Cr, with SrAs at 0.83 Å beneath it as cut"}, "method": {"name": "r²SCAN on a slab", "program": "dft", "known_error": "In our r²SCAN tests on four faces of Fe and Ni, work functions were 0.25 to 1.0 eV too low, and Fe's mean surface energy matched measurement; other magnets' are untested."}, "notes": ["The slab was started in the crystal's magnetic order, and no other was tried at the face.", "The surface stress is rough: in our test on one face of a metal, it went from 0.8 to 1.9 N/m with the mesh and the thickness.", "The moments are sizes, for each element's outermost atoms, however deep those lie. Each is within a sphere whose radius is about 0.4 of its atom's shortest bond, so a change in that bond at the face changes the value by that alone.", "The cut leaves half of one plane on each side, and a face that ends in a whole plane can have very different values.", "The slab is bare and stoichiometric. A learned potential (PET-OMat) chose its cut and starting positions, from which r²SCAN relaxed it. A reconstruction may have been missed, and no other thickness was tried.", "The remaining notes are on the crystal's structure and ground state.", "r²SCAN can give a metal moments that are too large, or that the real one lacks, and can choose the wrong order.", "r²SCAN's large moments on Cr made several metals' volumes over 5% too large in our tests."], "structure": {"cell": {"a": 4.043, "c": 18.728}, "sites": [["Sr", "4e", 0, 0, 0.4118], ["Cr", "2a", 0, 0, 0], ["Cr", "4d", 0, 0.5, 0.25], ["As", "4e", 0, 0, 0.1678], ["O", "4c", 0, 0.5, 0]], "relaxed_in": "r²SCAN", "starting_structure": "a calculated one from the Open Quantum Materials Database", "slab": {"atoms": 90, "thickness_A": 12.2, "surface_cell": {"a": 5.72, "b": 21.94, "gamma": 90.1}}}, "values": {"surface_energy_J_per_m2": 1.2, "work_function_eV": 3.55, "tensile_surface_stress_averaged_over_directions_N_per_m": 0.2, "outer_atoms_move_out_from_slab_middle_A": {"Cr": -0.45}, "moment_within_spheres_of_topmost_atoms_μB": {"Cr": 3.07}, "their_moment_within_spheres_in_the_crystal_μB": {"Cr": 2.76}}, "ground_state": {"method": "r²SCAN", "program": "dft", "energy_above_hull_meV_per_atom": 0, "magnetic_order": "antiferromagnetic"}, "notes_on_the_results": {"notes": ["The cut breaks 6.4 Cr–As (2.54 Å), 6.4 Sr–As (3.22 Å), 6.4 Sr–O (2.61 Å), 3.2 Cr–Cr (2.86 Å) and 3.2 Cr–O (2.02 Å) bonds per nm², besides 1.6 Cr–As (3.14 Å) contacts, for the two new faces together.", "Another cut of this face gives 1.23 J/m², as the mean of its two sides."]}, "run_times": {"this_property": ["The learned potential PET-OMat, first guess at the structure, which DFT may not use (18 atoms): 11 s on 4 vCPUs (AMD EPYC).", "The learned potential PET-OMat, screening and relaxations of candidate slabs, 5 runs: from 9 s (at most 96 atoms) to 2.0 min (at most 96 atoms, 12 faces) on 16 vCPUs, summing to 6.2 min.", "r²SCAN relaxation in a fixed cell, 2 runs (14 k-points, spin-polarised, cell with vacuum): 13 min (90 atoms, 9 steps) and 15 min (108 atoms, 10 steps) on 32 vCPUs (AMD EPYC).", "r²SCAN relaxation in a fixed cell, 2 runs (90 atoms, 14 k-points, spin-polarised, cell with vacuum, 8 steps): 12 to 15 min each on 16 vCPUs (AMD EPYC).", "r²SCAN single point, 7 runs (spin-polarised): from 77 s (18 atoms, 720 k-points) to 15 min (108 atoms, 20 k-points, cell with vacuum) on 16 vCPUs (AMD EPYC), summing to 66 min.", "Together these used 41 vCPU-hours.", "These runs were for 4 cuts of its faces together."]}}